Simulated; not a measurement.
{"formula": "Ta3Nb2Ir", "space_group": "Cmmm", "property": "orbital make-up of the electronic states", "method": {"name": "r²SCAN, with Löwdin's projections of the states", "program": "our DFT code", "known_error": "In our tests on 61 crystals, our DFT code and VASP agreed within 0.05 eV on a centre and 1 point on a share nine times in ten, but another choice of orbitals often changes a share by 10 to 60% of itself, and typically moves a centre by 0.1 eV, or by 0.3 for an early metal's d and 0.7 for a metal's p."}, "notes": ["Our DFT code projects the states on free atoms' orbitals, made orthogonal by Löwdin's method, and our own script averages over energy, so counts and shares are approximate.", "A shell's centre is the mean energy of the middle 80% of its filled states, over all its element's atoms, and its marks are the means around their 10% and 90% points. Its count includes its share of the bonds, so a formally empty shell has one too.", "Energies are from the Fermi level, and states are counted down to −12 eV, or −17 for Ta 5d and Nb 4d. A shell may have gaps between its marks, so its centre is a mean and needn't be a level. Weight in a distant band can pull a mark far out, and the centre too.", "Densities of states are of both spins, and are converged to about 5%, except beside narrow peaks and in dips. Those at the Fermi level are averaged over about 0.1 eV, so beside a steep edge they take in its tail.", "The rest of the states lies in shells that aren't named, such as most elements' outer s, or in no orbital, as between the atoms. Most metals' empty p shells aren't projected on, so their neighbours' counts and shares take in part of that weight.", "These states are calculated without spin–orbit coupling, which would split Ir 5d and Ta 5d."], "structure": {"cell": {"a": 4.584, "b": 13.771, "c": 6.534}, "sites": [["Ta", "4k", 0, 0, 0.2521], ["Ta", "8n", 0, 0.3323, 0.2523], ["Nb", "2b", 0.5, 0, 0], ["Nb", "2c", 0.5, 0, 0.5], ["Nb", "4i", 0, 0.1679, 0], ["Ir", "4j", 0, 0.1668, 0.5]], "relaxed_in": "r²SCAN", "starting_structure": "a calculated one from the Alexandria database"}, "values": {"filled_shells": {"Ta 5d": {"electrons_per_atom": 3.9, "centre_eV": -2.32, "lower_mark_eV": -4.7, "upper_mark_eV": -0.6}, "Nb 4d": {"electrons_per_atom": 4.4, "centre_eV": -1.96, "lower_mark_eV": -4.2, "upper_mark_eV": -0.6}, "Ir 5d": {"electrons_per_atom": 7.8, "centre_eV": -3.84, "lower_mark_eV": -5.2, "upper_mark_eV": -1.8}}, "states_at_the_fermi_level_per_eV_per_atom": 0.48, "mean_states_per_eV_per_atom_in_ranges_from_the_fermi_level": {"−1.5 to 0 eV": 1.06, "−0.3 to 0 eV": 0.57, "0 to 0.3 eV": 0.47, "0 to 1.5 eV": 0.72}, "shares_at_the_fermi_level_percent": {"Ta 5d": 40, "Nb 4d": 32, "Ir 5d": 9, "the rest": 19}, "states_at_the_fermi_level_per_eV_per_atom_of_its_element": {"Ta 5d": 0.38, "Nb 4d": 0.46, "Ir 5d": 0.24}}, "ground_state": {"method": "r²SCAN", "program": "our DFT code", "energy_above_hull_meV_per_atom": 44, "magnetic_order": "none"}, "notes_on_the_results": {"notes": ["Within 1.5 eV of the Fermi level the density of states, per eV and atom and averaged over about 0.1 eV, is highest (1.42) at −1.10 eV. It stays above half of that from −2.53 to −0.28 eV, which reaches beyond those 1.5 eV. Within 1.5 eV of the Fermi level it is lowest (0.46) at +0.10 eV."]}, "run_times": {"this_property": ["Our DFT code, r²SCAN single point with density of states (12 atoms, 384 k-points, 2,250-point k-mesh for the density of states): 41 s on 16 vCPUs (AMD EPYC)."]}}